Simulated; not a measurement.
{"formula": "CdGeP2", "space_group": "I-42d", "property": "an insulator's band gap by Slater's half-occupation idea, a semilocal stand-in for GW", "method": {"name": "the DFT-1/2 method, starting from the crystal as relaxed in r²SCAN", "program": "VASP 6.6.1; Quantum ESPRESSO 7.5 for the free atoms' tabulated potentials", "run_in": "PBEsol-1/2", "in_general": "Ferreira, Marques and Teles's method (2008) adds to PBEsol the change in an atom's potential on losing half an electron, cut off to give the widest gap. It is self-consistent, without spin–orbit coupling. Against Tran and Blaha's measured gaps (2017), ours average 0.3 eV too wide for 32 semiconductors (at worst 1.0), and too narrow for five wide-gap oxides (0.5), seven wide-gap halides (1.0), and copper(I) oxide and halides (0.9). Quantum ESPRESSO's atomic code gives that change in the potential, and VASP the levels. Our own scripts trim the change, add it to the PAW data, choose the shells and radii, and find the band edges.", "caveats": ["Its base functional and its rule for d shells were kept here partly because the alternatives overshot measured gaps further, and this crystal may have been among those compared."]}, "caution": "Some of these results are doubtful; see the notes after them.", "values": {"band_gap_in_PBEsol-1/2_in_eV": 1.54, "excess_of_the_least_direct_gap_over_the_band_gap_in_PBEsol-1/2_in_eV": 0}, "structure": {"cell": {"a": 5.76, "c": 10.828}, "sites": [["Cd", "4a", 0, 0, 0], ["Ge", "4b", 0, 0, 0.5], ["P", "8d", 0.2834, 0.25, 0.125]], "relaxed_in": "r²SCAN", "starting_structure": "a measured one from the Crystallography Open Database"}, "notes_on_the_results": {"notes": ["Band gap in PBEsol-1/2, by VASP, on the structure that r²SCAN gave: 1.54 eV, direct, at Γ.", "In plain PBEsol, the valence top's projection on the atoms' orbitals is 76% P p. Half an electron was taken from P 3p.", "The radius was scanned on a coarser k-mesh, where plain PBEsol gives a gap of 0.74 eV. With P 3p's potential cut off at 1.69, 1.98 and 2.31 Å, the gap is 1.36, 1.53 and 1.36 eV, so 1.98 Å was taken.", "With the correction, Cd 4d holds 13% of the top on that mesh, short of the quarter from which a shell is corrected. Correcting it too would give 1.72 eV there, in place of 1.53. That threshold is only a convention, and a like crystal may fall on its other side.", "With the correction, the projection is 76% P p and 13% Cd d at the valence top, and 38% P s, 32% Ge s, 17% Cd s and 12% P p at the conduction bottom.", "Band gap in r²SCAN itself, by our DFT code in the ground state: 1.25 eV, direct, at Γ."]}, "run_times": {"this_calculation": ["VASP, PBEsol-1/2 ground state and band-edge search, with the coarser runs that choose the correction (8 atoms, 75 k-points): 95 s on 16 vCPUs (Intel Xeon)."]}}